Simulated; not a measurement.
{"film": "amorphous In₂O₃", "defect": "none", "method": "Plane-wave PAW DFT in VASP 6.6.1, with the potentials In_d, Ga_d_GW, Zn, O and H, at 450 eV, in a periodic amorphous cell of about 72 metal atoms, made self-consistent at the one k-point (¼, ¼, ¼). Each run begins with a rough one in PBEsol, which in a charged cell gives a BRMIX warning, as it starts from neutral atoms. Every run is a single point at a structure that r²SCAN relaxed in our DFT code, in a cell that a learned potential had quenched. r²SCAN and LAK are meta-GGAs, and HSE06 is a screened hybrid. A quadrupole coupling, as NMR sees it, is C_Q = eQV_zz/h, where V_zz is the largest principal value in size of the electric field gradient at the nucleus, with the atoms at rest and no spin. η is that tensor's asymmetry, from 0 to 1, and near 1 the sign of C_Q means little. Q is 2.85783 for ²H, −25.58 for ¹⁷O, 772 for ¹¹⁵In, 107 for ⁷¹Ga and 122 for ⁶⁷Zn, in mb (Pyykkö, Mol. Phys. 116, 1328, 2018), the last good to 8%. The cores are frozen, so their polarisation is left out. Semicore r²SCAN frees the s and p shells under the metals' d shells, with their _sv_GW potentials at 520 eV. In, Ga and Zn count as bonded to O within 2.65, 2.35 and 2.5 Å, and to H within 2.45, 2.2 and 2.25, and H to O within 1.3.", "film's_making": "The film is modelled by 7 cubic, periodic and stoichiometric cells of 180 atoms, with no surface and no hydrogen of their own. A learned potential cooled each from a melt, at 30 K/ps from 1,900 to 700 K, at no pressure. Most compositions were cooled more slowly, but those like this one then tend to crystallise. 5 more of this film's cells were dropped for beginning to crystallise. r²SCAN relaxed the cells to zero pressure, though a cube keeps a shear stress of about 1 GPa, and aged them: it put a vacancy (neutral, and +2) or a proton at each O, or a hydride beside each metal atom, relaxed, undid that and relaxed again, and kept any form that was over 0.04 eV lower with no O–O or metal–metal bond. A wider search can still find lower ones. A sputtered or ALD film isn't made so, and its structure may differ.", "known_errors": "Against PySCF's r²SCAN with all electrons in 11 small molecules, the gradients at In, Ga and Zn were on average 10 to 12% too small with the usual potentials, and 2 to 4% with semicore ones, which free the next s and p shells. With either they were about 4% too small at O, and 3% too large at H. In four cells of amorphous InGaZnO₄, semicore potentials raised In's by 10%, Ga's by 9% and Zn's by 4%. No value here is corrected for that. In five defects' cells with the usual potentials, a cutoff of 600 eV or four k-points moved an element's in r²SCAN by under 1% on average. No larger cell was tried, and no second code has repeated a film.", "lab_check": "Against seven measured couplings of Zn, Ga and O in crystalline oxides and hydroxides, r²SCAN's median miss was 20%, which misses our bar of 15%, LAK's 20% and HSE06's 18%. r²SCAN's were 20 to 26% too small at three Ga, 43% at the one Zn, and up to 17% too large at three O. With semicore potentials, which we tried afterwards, its median miss was 18%. We found none at In or H, or in a film.", "series": "Quadrupole couplings: perfect cells of amorphous In₂O₃", "cell": {"name": "cell 4", "atoms": "In72 O108", "side_Å": 13.44, "film's_density_g/cm³": 6.77}, "¹¹⁵In": {"columns": "the atom (and its neighbours), its shortest and longest bonds in Å, C_Q in MHz in r²SCAN, LAK, HSE06 and semicore r²SCAN, and η in r²SCAN", "rows": ["0 (6 O) 2.10 2.32 185 183 193 194 0.72", "1 (6 O) 2.13 2.26 118 118 124 123 0.88", "2 (5 O) 2.11 2.17 279 277 293 314 0.09", "3 (5 O) 2.09 2.16 227 224 238 243 0.53", "4 (5 O) 2.06 2.23 124 123 131 128 0.49", "5 (6 O) 2.10 2.25 120 120 129 134 0.41", "6 (6 O) 2.12 2.40 274 272 288 292 0.30", "7 (5 O) 2.07 2.18 206 205 216 226 0.86", "8 (6 O) 2.14 2.41 -156 -155 -162 167 0.82", "9 (5 O) 2.07 2.38 269 266 283 292 0.57", "10 (5 O) 2.05 2.44 151 150 158 157 0.14", "11 (6 O) 2.11 2.31 143 141 150 152 0.83", "12 (5 O) 2.05 2.37 -325 -323 -341 -334 0.68", "13 (6 O) 2.12 2.26 155 152 164 173 0.39", "14 (6 O) 2.15 2.42 123 120 129 137 0.70", "15 (7 O) 2.19 2.42 150 146 157 169 0.91", "16 (6 O) 2.12 2.28 -142 -141 -151 -155 0.28", "17 (5 O) 2.06 2.34 -194 -193 -203 -211 0.56", "18 (6 O) 2.11 2.53 251 250 265 276 0.09", "19 (5 O) 2.08 2.22 186 184 195 208 0.62", "20 (6 O) 2.10 2.26 149 148 156 156 0.51", "21 (5 O) 2.03 2.40 -309 -304 -328 335 0.92", "22 (5 O) 2.04 2.39 -304 -302 -323 -335 0.22", "23 (6 O) 2.06 2.53 226 224 238 248 0.71", "24 (6 O) 2.10 2.38 -146 -145 -155 -151 0.99", "25 (6 O) 2.09 2.60 164 163 171 171 0.84", "26 (5 O) 2.05 2.20 -213 -211 -225 -233 0.61", "27 (5 O) 2.02 2.23 -239 -236 -250 -243 0.73", "28 (5 O) 2.10 2.20 -149 -147 -159 -169 0.69", "29 (6 O) 2.19 2.32 96 94 102 98 0.54", "30 (5 O) 2.06 2.25 265 264 278 281 0.25", "31 (5 O) 2.02 2.19 -187 -185 -201 196 0.92", "32 (6 O) 2.08 2.57 -208 -206 -218 -222 0.82", "33 (6 O) 2.11 2.59 220 218 230 237 0.63", "34 (5 O) 2.13 2.17 250 245 267 282 0.61", "35 (5 O) 2.01 2.38 -258 -257 -271 -269 0.47", "36 (6 O) 2.05 2.31 -173 -172 -180 -168 0.87", "37 (6 O) 2.06 2.61 187 186 196 199 0.71", "38 (4 O) 2.01 2.06 101 101 108 112 0.57", "39 (5 O) 2.06 2.31 -176 -173 -186 -184 0.83", "40 (6 O) 2.11 2.25 118 117 123 124 0.59", "41 (6 O) 2.05 2.25 167 166 175 -169 0.96", "42 (6 O) 2.16 2.36 190 187 202 212 0.52", "43 (5 O) 2.08 2.23 -92 -93 -98 -113 0.93", "44 (6 O) 2.06 2.40 243 242 255 -263 0.94", "45 (6 O) 2.07 2.28 -192 -190 -201 -196 0.61", "46 (5 O) 2.08 2.27 -190 -190 -200 -205 0.31", "47 (6 O) 2.07 2.42 138 138 145 138 0.84", "48 (5 O) 2.08 2.23 69 68 71 93 0.60", "49 (6 O) 2.03 2.59 -268 -268 -283 -284 0.67", "50 (6 O) 2.07 2.47 -296 -294 -311 -309 0.62", "51 (5 O) 2.06 2.20 -69 -68 -72 -68 0.74", "52 (5 O) 1.97 2.38 -392 -389 -415 -422 0.44", "53 (6 O) 2.09 2.44 235 232 246 236 0.40", "54 (6 O) 2.07 2.33 -204 -203 -215 -222 0.40", "55 (6 O) 2.11 2.52 -185 -184 -197 -206 0.57", "56 (5 O) 2.06 2.28 -92 -92 -98 -100 0.84", "57 (6 O) 2.13 2.29 129 128 136 141 0.88", "58 (6 O) 2.09 2.41 -319 -317 -336 -336 0.48", "59 (6 O) 2.12 2.36 200 198 210 226 0.17", "60 (5 O) 2.03 2.20 152 152 161 166 0.41", "61 (6 O) 2.10 2.31 168 168 174 169 0.69", "62 (5 O) 2.10 2.18 170 169 178 192 0.96", "63 (6 O) 2.11 2.25 182 178 192 182 0.65", "64 (6 O) 2.06 2.52 -194 -194 -205 -201 0.77", "65 (6 O) 2.08 2.26 -107 -106 -113 -117 0.71", "66 (5 O) 2.09 2.26 152 150 159 169 0.87", "67 (5 O) 2.06 2.28 269 269 282 282 0.59", "68 (5 O) 2.08 2.24 114 112 118 136 0.93", "69 (6 O) 2.13 2.29 184 183 196 213 0.13", "70 (6 O) 2.09 2.27 178 175 186 193 0.06", "71 (6 O) 2.03 2.35 -255 -254 -268 -256 0.68"], "mean_size_of_C_Q_MHz": {"all": {"r²SCAN": 190, "LAK": 189, "HSE06": 200, "semicore r²SCAN": 204}, "the 30 with 5 O": {"r²SCAN": 202, "LAK": 201, "HSE06": 213, "semicore r²SCAN": 219}, "the 40 with 6 O": {"r²SCAN": 185, "LAK": 183, "HSE06": 194, "semicore r²SCAN": 196}}}, "¹⁷O": {"columns": "the atom (and its neighbours), its shortest and longest bonds in Å, C_Q in MHz in r²SCAN, LAK, HSE06 and semicore r²SCAN, and η in r²SCAN", "rows": ["72 (In3) 2.01 2.12 4.07 3.73 4.31 4.05 0.14", "73 (In4) 2.15 2.23 -2.79 -2.67 -2.92 -2.76 0.69", "74 (In4) 2.10 2.42 3.89 3.65 4.09 3.88 0.19", "75 (In4) 2.09 2.25 -2.58 -2.36 -2.74 -2.55 0.83", "76 (In3) 2.03 2.16 4.81 4.51 5.05 4.81 0.82", "77 (In3) 2.03 2.13 4.99 4.54 5.34 4.98 0.45", "78 (In4) 2.15 2.39 3.28 2.94 3.56 3.27 0.40", "79 (In4) 2.10 2.29 2.32 2.22 2.38 2.31 0.70", "80 (In3) 2.03 2.13 5.98 5.54 6.26 5.96 0.34", "81 (In4) 2.07 2.26 -1.85 -1.78 -1.95 -1.84 0.47", "82 (In4) 2.09 2.23 0.89 -0.82 0.99 0.87 0.90", "83 (In4) 2.10 2.21 -1.22 -1.05 -1.35 -1.21 0.65", "84 (In4) 2.17 2.36 2.64 2.57 2.71 2.66 0.28", "85 (In3) 2.10 2.19 4.59 4.26 4.90 4.60 0.72", "86 (In4) 2.12 2.25 2.05 1.95 2.11 2.03 0.63", "87 (In4) 2.11 2.44 -2.87 -2.71 -3.00 -2.85 0.81", "88 (In3) 2.07 2.19 6.00 5.61 6.29 6.00 0.48", "89 (In4) 2.08 2.41 -3.01 -2.81 -3.19 -2.98 0.34", "90 (In4) 2.12 2.28 -3.15 -2.91 -3.31 -3.12 0.43", "91 (In4) 2.06 2.60 -1.83 -1.73 -1.94 -1.81 0.14", "92 (In4) 2.13 2.52 -2.28 -2.11 -2.44 -2.29 0.64", "93 (In3) 2.08 2.12 2.49 2.38 2.61 2.49 0.53", "94 (In4) 2.12 2.52 -3.59 -3.40 -3.79 -3.57 0.60", "95 (In4) 2.09 2.16 1.57 1.48 1.63 1.56 0.69", "96 (In3) 2.10 2.13 4.82 4.41 5.15 4.81 0.15", "97 (In3) 2.03 2.11 2.95 2.66 3.18 2.95 0.78", "98 (In4) 2.01 2.42 2.33 2.16 2.48 2.32 0.79", "99 (In3) 2.06 2.16 4.37 4.00 4.64 4.37 0.60", "100 (In4) 2.18 2.31 -1.70 -1.58 -1.83 -1.69 0.70", "101 (In3) 2.06 2.12 4.81 4.33 5.15 4.81 0.67", "102 (In4) 2.12 2.26 1.52 1.48 1.51 1.50 0.75", "103 (In4) 2.10 2.44 -2.10 -1.96 -2.24 -2.08 0.81", "104 (In4) 2.14 2.25 2.60 2.43 2.69 2.57 0.41", "105 (In4) 2.12 2.20 -1.71 -1.63 -1.81 -1.71 0.96", "106 (In3) 2.06 2.21 4.69 4.28 5.01 4.68 0.10", "107 (In4) 2.08 2.27 -2.89 -2.68 -3.07 -2.88 0.61", "108 (In4) 2.10 2.61 -3.52 -3.28 -3.71 -3.50 0.63", "109 (In3) 2.08 2.22 4.18 3.92 4.39 4.19 0.40", "110 (In4) 2.15 2.42 -2.25 -2.13 -2.37 -2.24 0.28", "111 (In4) 2.13 2.29 -2.17 -2.01 -2.34 -2.15 0.83", "112 (In4) 2.11 2.23 1.88 1.63 2.10 1.87 0.17", "113 (In4) 2.15 2.17 -1.98 -1.82 -2.09 -1.97 0.69", "114 (In3) 2.06 2.13 5.30 4.84 5.63 5.29 0.55", "115 (In5) 2.17 2.53 2.22 2.02 2.37 2.21 0.61", "116 (In4) 2.15 2.33 3.42 3.21 3.58 3.39 0.71", "117 (In3) 2.07 2.17 4.26 3.96 4.51 4.25 0.78", "118 (In4) 2.17 2.22 -2.08 -1.97 -2.20 -2.07 0.65", "119 (In4) 2.23 2.26 -1.96 -1.79 -2.11 -1.96 0.75", "120 (In4) 2.13 2.31 1.95 1.89 1.99 1.93 0.83", "121 (In4) 2.08 2.39 -0.87 -0.71 -1.03 -0.86 0.60", "122 (In4) 2.02 2.36 1.87 1.71 1.98 1.86 0.42", "123 (In3) 2.04 2.21 -4.31 -4.05 -4.53 -4.30 0.79", "124 (In4) 2.12 2.40 3.49 3.28 3.64 3.48 0.74", "125 (In4) 2.09 2.22 2.75 2.50 2.96 2.74 0.62", "126 (In4) 2.08 2.29 -2.83 -2.63 -3.00 -2.80 0.58", "127 (In4) 2.11 2.36 -1.86 -1.72 -1.97 -1.85 0.32", "128 (In4) 2.18 2.37 3.42 3.29 3.56 3.42 0.65", "129 (In4) 2.06 2.52 3.37 3.14 3.59 3.37 0.93", "130 (In4) 2.15 2.38 -2.75 -2.69 -2.78 -2.75 0.54", "131 (In4) 2.07 2.33 1.49 1.36 1.57 1.47 0.89", "132 (In4) 2.11 2.35 3.12 2.92 3.31 3.11 0.62", "133 (In3) 2.06 2.17 3.65 3.36 3.94 3.66 0.18", "134 (In4) 2.12 2.57 2.22 2.09 2.33 2.21 0.30", "135 (In4) 2.11 2.40 -2.00 -1.92 -2.10 -1.99 0.53", "136 (In4) 2.13 2.41 -1.11 -0.97 -1.21 -1.12 0.59", "137 (In4) 2.10 2.36 2.55 2.38 2.71 2.55 0.25", "138 (In4) 2.14 2.33 2.65 2.47 2.76 2.63 0.61", "139 (In4) 2.17 2.27 2.62 2.49 2.70 2.59 0.64", "140 (In3) 2.08 2.38 3.95 3.70 4.15 3.94 0.58", "141 (In4) 2.14 2.34 2.20 2.11 2.32 2.20 0.22", "142 (In4) 2.08 2.25 -2.35 -2.33 -2.42 -2.32 0.40", "143 (In3) 2.23 2.25 2.94 2.72 3.17 2.96 0.87", "144 (In3) 2.02 2.20 5.58 5.17 5.89 5.56 0.32", "145 (In3) 2.06 2.11 6.11 5.75 6.36 6.09 0.30", "146 (In4) 2.18 2.31 2.93 2.70 3.15 2.93 0.55", "147 (In3) 2.12 2.13 2.62 2.43 2.70 2.62 0.44", "148 (In4) 2.05 2.23 1.89 1.75 -2.00 1.88 0.94", "149 (In4) 2.09 2.29 1.56 1.47 1.62 1.55 0.30", "150 (In3) 2.08 2.10 4.34 4.02 4.64 4.33 0.83", "151 (In3) 2.06 2.23 5.57 5.09 5.90 5.56 0.59", "152 (In3) 2.10 2.12 4.89 4.41 5.22 4.88 0.20", "153 (In3) 2.05 2.25 3.98 3.69 4.18 3.96 0.89", "154 (In4) 2.10 2.31 1.09 -1.01 1.15 1.08 0.84", "155 (In4) 2.10 2.21 -1.94 -1.88 -2.03 -1.93 0.84", "156 (In3) 2.05 2.09 4.45 4.11 4.70 4.45 0.52", "157 (In4) 2.08 2.34 2.81 2.69 2.88 2.80 0.53", "158 (In3) 2.07 2.15 4.84 4.48 5.15 4.84 0.35", "159 (In3) 2.05 2.15 3.71 3.25 4.02 3.70 0.82", "160 (In4) 2.11 2.59 -3.05 -3.02 -3.10 -3.01 0.38", "161 (In3) 2.11 2.15 5.53 5.09 5.84 5.52 0.28", "162 (In4) 2.11 2.19 -1.18 -1.16 -1.22 -1.17 0.44", "163 (In4) 2.08 2.32 -2.18 -2.03 -2.31 -2.17 0.40", "164 (In4) 2.06 2.28 -2.54 -2.36 -2.69 -2.51 0.87", "165 (In4) 2.07 2.28 3.41 3.19 3.57 3.40 0.42", "166 (In4) 2.09 2.28 -0.55 -0.54 -0.56 -0.54 0.46", "167 (In3) 1.97 2.12 5.25 4.79 5.57 5.25 0.60", "168 (In4) 2.10 2.38 -1.40 -1.32 -1.48 -1.38 0.80", "169 (In4) 2.10 2.30 2.16 2.02 2.29 2.13 0.22", "170 (In4) 2.13 2.30 -1.72 -1.57 -1.87 -1.71 0.34", "171 (In4) 2.15 2.37 -1.64 -1.46 -1.77 -1.62 0.86", "172 (In4) 2.15 2.28 2.00 1.89 2.07 1.98 0.46", "173 (In4) 2.22 2.47 -2.74 -2.53 -2.94 -2.74 0.83", "174 (In4) 2.09 2.18 -2.16 -2.09 -2.21 -2.14 0.61", "175 (In4) 2.11 2.59 3.78 3.48 3.99 3.76 0.31", "176 (In3) 2.03 2.13 3.66 3.30 3.92 3.65 0.31", "177 (In4) 2.14 2.23 -1.65 -1.53 -1.73 -1.65 0.55", "178 (In4) 2.08 2.40 -1.30 -1.16 -1.40 -1.30 0.73", "179 (In4) 2.11 2.22 -2.02 -1.86 -2.15 -2.01 0.73"], "mean_size_of_C_Q_MHz": {"all": {"r²SCAN": 2.94, "LAK": 2.73, "HSE06": 3.1, "semicore r²SCAN": 2.92}, "the 32 with 3 metals": {"r²SCAN": 4.49, "LAK": 4.14, "HSE06": 4.76, "semicore r²SCAN": 4.48}, "the 75 with 4 metals": {"r²SCAN": 2.28, "LAK": 2.14, "HSE06": 2.4, "semicore r²SCAN": 2.27}}}, "run_times": ["r²SCAN ground state, with core levels and field gradients, in VASP (180 atoms): 721 s on 16 vCPUs (AMD EPYC).", "LAK ground state, with core levels and field gradients, in VASP (180 atoms): 908 s on 16 vCPUs (AMD EPYC).", "HSE06 ground state, with core levels and field gradients, in VASP (180 atoms): 2,913 s on 16 vCPUs (AMD EPYC).", "semicore r²SCAN ground state, with core levels and field gradients, in VASP (180 atoms): 1,376 s on 16 vCPUs (AMD EPYC)."]}